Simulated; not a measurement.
{"material": "amorphous Ga₃₀Si₁₁Te₅₉", "nominal_atomic_percent": {"Ga": 30.0, "Si": 11.0, "Te": 59.0}, "how_its_cells_were_made": "A learned potential (a NEP) cooled 6 melts of about 100 atoms (starting temperature 1200 K) at 0.7 K/ps, under 0.3 GPa, and another, PET-MAD, annealed them. VASP, in r²SCAN+rVV10 without spin, then relaxed each glass's atoms and volume at 0 K. The melts were cooled under a load, which was chosen to bring six trial glasses near their measured densities. So fast a quench leaves more disorder than a real glass has, and the composition may really crystallise or unmix.", "cells": 6, "density": {"method": "The volume that VASP's r²SCAN+rVV10 gave after the learned potential's quench.", "known_error": "It was about 4% under the measured density in 32 chalcogenide glasses and films.", "g_per_cm3": 4.99}, "thermal_conductivity": {"method": "Calculated by the harmonic theory of Allen and Feldman, in r²SCAN+rVV10 without spin, by our plane-wave PAW DFT code. That relaxed each cell's atoms again at its volume, to 0.003 eV/Å, and found its force constants by perturbation theory, at 420 eV and Γ. They were interpolated to 4×4×4 wavevectors, with the long-ranged forces of the Born charges. Those forces are left out in cells 1, 3 and 6, where the filled and empty levels at that k-point, which may be a defect's, lie within 0.5 eV, and the levels there are smeared by 0.05 eV. A mode's diffusivity sums its couplings to the others by the heat flux, and we gave that sum's delta function a Gaussian's standard deviation of 0.37 to 0.38 meV, which is four spacings of the lower half of the modes. The modes have Bose–Einstein statistics, and the structure is frozen at every temperature. Anharmonicity, the long free paths of sound waves, any electrons' heat and a film's interfaces are left out.", "known_error": "It usually reads low, and it failed its check on changes. For about 35 chalcogenide glasses and films at room temperature, it gave a median of about 0.75 of the measured value, and 0.6 to 1.15 for eight in ten. Most bulk selenides read about 0.7, as did Ge₂Sb₂Te₅, the best-measured film, while one laboratory's films and two Te-rich glasses mostly read high. It followed the changes among bulk Ge–Ga–Se glasses, but among like tellurides it did worse than assuming none. Other temperatures are unchecked, and many such glasses soften or crystallise below 600 K.", "numerical_tests": "In tests on about ten chalcogenide cells, another k-point moved the value at 300 K by up to 4%, and the recommended 500 eV by about 1% at most. Leaving out the Born charges' forces lowered it by 2 to 6%. VASP's force constants, with our own sum, gave 7% more in one cell. Twice the atoms moved GeSe₂'s by −1 ± 3%.", "at_300_k_w_per_m_k": 0.142, "its_standard_error_over_the_cells": 0.003, "by_cell_at_300_k_w_per_m_k": {"1": 0.131, "2": 0.148, "3": 0.136, "4": 0.138, "5": 0.153, "6": 0.147}, "thermal_diffusivity_at_300_k_mm2_per_s": 0.119, "by_temperature_w_per_m_k": {"100 K": 0.131, "150 K": 0.138, "200 K": 0.14, "250 K": 0.141, "300 K": 0.142, "400 K": 0.143, "500 K": 0.143, "600 K": 0.143}}, "minimum_thermal_conductivity": {"method": "Cahill and Pohl's formula, for comparison, with the speeds of sound from Voigt's averages of VASP's r²SCAN+rVV10 elastic constants. For those a learned potential proposed how the ions follow a strain.", "known_error": "It reads high. For about 35 chalcogenides, the value at 300 K was a median 1.3 times the measured one, and 1.1 to 2.1 for eight in ten. Such cells' Young's moduli average about 14% under the measured ones, so the speeds are probably a little low.", "longitudinal_and_transverse_speeds_km_per_s": [2.64, 1.5], "at_300_k_w_per_m_k": 0.3, "at_high_temperature_w_per_m_k": 0.31}, "thermodynamics": {"method": "Our harmonic sums over the same r²SCAN+rVV10 modes of our DFT code, at constant volume.", "known_error": "They weren't checked against measurements. They leave out anharmonicity, expansion, the glass transition and the configurational entropy.", "heat_capacity_j_per_g_k": {"100 K": 0.181, "150 K": 0.211, "200 K": 0.226, "250 K": 0.234, "300 K": 0.239, "400 K": 0.244, "500 K": 0.246, "600 K": 0.248}, "vibrational_entropy_at_300_k_j_per_k_and_mole_of_atoms": 42.3, "zero_point_energy_mev_per_atom": 25.7}, "vibrations": {"method": "Our sums over the same harmonic r²SCAN+rVV10 modes and Allen–Feldman diffusivities of our DFT code, with the cells pooled. A participation ratio is 1 where all atoms share a mode's energy equally.", "known_error": "They weren't checked against measurements. In four cells of various glasses, VASP's wavenumbers agreed within about 5 cm⁻¹ (root mean square). So small a cell describes the lowest band poorly, and overstates a localised mode's participation ratio.", "columns": ["per cent of the modes", "their mean diffusivity in mm²/s", "per cent of the conductivity at 300 K", "their mean participation ratio at Γ", "per cent of the infrared intensity at Γ, by the Born charges of cells 2, 4 and 5"], "by_wavenumber_per_cm": {"0 to 50": [16.7, 0.322, 47.4, 0.37, 1.6], "50 to 100": [30.0, 0.156, 41.0, 0.44, 5.1], "100 to 150": [15.7, 0.043, 5.8, 0.22, 9.2], "150 to 200": [14.8, 0.027, 3.3, 0.14, 34.4], "200 to 250": [12.3, 0.023, 2.3, 0.1, 26.2], "250 to 300": [1.6, 0.003, 0.0, 0.03, 3.2], "300 to 350": [3.3, 0.004, 0.1, 0.02, 8.8], "350 to 400": [4.2, 0.004, 0.1, 0.03, 10.5], "400 to 450": [0.6, 0.001, 0.0, 0.02, 0.4], "450 to 500": [0.8, 0.0, 0.0, 0.02, 0.4], "500 to 550": [0.1, 0.0, 0.0, 0.03, 0.1]}}, "dielectric_response": {"method": "Perturbation theory in r²SCAN+rVV10 by our DFT code, on one shifted k-point, with the ions' part from the harmonic modes at Γ. One soft mode can dominate that part in a cell, so these are medians over cells 2, 4 and 5.", "known_error": "These weren't checked against measurements, and defect levels in a quenched cell's gap can inflate them. In 99 chalcogenide cells the electronic constant was a median 6% above that of a method in VASP, and the static one 9%. In cell 2, the program warned that the k-points may be too few for this response.", "electronic_dielectric_constant": 9.78, "static_dielectric_constant": 13.7, "mean_born_charges_e": {"Ga": 2.3, "Si": 1.46, "Te": -1.44}}, "run_times": ["r²SCAN+rVV10 relaxation, perturbation theory and Allen–Feldman sums in our DFT code, 3 runs (100 atoms): 3,452 to 4,527 s each on 16 vCPUs (AMD EPYC).", "r²SCAN+rVV10 relaxation, perturbation theory with a field and Allen–Feldman sums in our DFT code, 3 runs (100 atoms): 3,890 to 5,244 s each on 16 vCPUs (AMD EPYC)."]}